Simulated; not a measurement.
{"formula": "InGa2CrSe6", "space_group": "C2/c", "property": "band gap", "method": {"name": "HSE06, without phonons or spin–orbit coupling", "program": "dft", "known_error": "In our tests on 44 magnetic insulators of 3d metals, HSE06 missed the measured gap, mostly an edge of absorption, by 0.7 eV on average, and was usually too wide."}, "notes": ["Whether the gap is direct is judged in the zone of the magnetic cell, which is twice as large as the crystal's primitive cell and folds its bands.", "HSE06 can open a false gap in a magnetic chalcogenide, pnictide or intermetallic compound of V, Cr, Fe, Co or Ni that is really a metal, or make a real gap far too wide: in one of our tests three times the measured one.", "HSE06 with spin–orbit coupling isn't set up here for magnets.", "Spin–orbit coupling, which is left out, may change this gap.", "The remaining notes are on the crystal's structure and ground state.", "r²SCAN can choose the wrong magnetic order, or give one to a crystal that really has none."], "values": {"band_gap_eV": 1.18, "gap_type": "indirect", "least_direct_gap_eV": 1.23, "band_gap_with_spin_orbit_eV": null}, "structure": {"cell": {"a": 12.573, "b": 11.543, "c": 6.694, "beta": 101.84}, "sites": [["In", "4e", 0, 0.2341, 0.25], ["Ga", "8f", 0.1889, 0.0941, 0.7965], ["Cr", "4e", 0, 0.5888, 0.25], ["Se", "8f", 0.109, 0.4206, 0.1172], ["Se", "8f", 0.1291, 0.2704, 0.6197], ["Se", "8f", 0.1313, 0.079, 0.1124]], "relaxed_in": "r²SCAN", "starting_structure": "a calculated one from the Alexandria database"}, "ground_state": {"method": "r²SCAN", "program": "dft", "energy_above_hull_meV_per_atom": 83, "band_gap_eV": 0.68, "magnetic_order": "antiferromagnetic"}, "run_times": {"this_property": ["HSE06 single point with band energies (40 atoms, 6 k-points, bands at 3 k-points, spin-polarised): 3.0 min on 32 vCPUs (Intel Xeon)."]}}